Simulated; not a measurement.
{"formula": "RbLiHfO3", "space_group": "Cmcm", "property": "refractive index and optical absorption", "method": {"name": "r²SCAN by independent particles, moved to HSE06's gap, without excitons, local fields, phonons or spin–orbit coupling", "program": "dft", "known_error": "In our tests on 54 crystals with direct gaps over 1.2 eV, it missed the refractive index measured below the gap by 3% on average, while Abbe numbers were about a quarter too high, and absorption near the edge was often only half the measured."}, "notes": ["Coordinates of k are in the reciprocal axes of the conventional cell.", "The remaining notes are on the crystal's structure and ground state.", "The gap in r²SCAN is typically 20 to 30% too narrow, by our tests."], "values": {"refractive_index_at_long_wavelengths": 1.81, "electronic_permittivity": 3.27, "refractive_index_at_589_nm": 1.83, "refractive_index_at_589_nm_by_polarisation": {"along a": 1.89, "along b": 1.78, "along c": 1.83}, "birefringence_at_long_wavelengths": 0.107, "birefringence_at_589_nm": 0.115, "abbe_number": 46, "onset_of_direct_absorption_at_1_per_μm_eV": 6.06, "onset_above_band_gap_eV": 0.31, "onset_of_direct_absorption_at_10_per_μm_eV": 6.36, "direct_absorption_at_589_nm_per_μm": 0, "efficiency_of_an_ideal_solar_cell_0.5_μm_thick_by_direct_absorption_percent": 0.0}, "structure": {"cell": {"a": 3.258, "b": 12.484, "c": 8.36}, "sites": [["Rb", "4c", 0, 0.2717, 0.25], ["Li", "4c", 0, 0.5539, 0.25], ["Hf", "4a", 0, 0, 0], ["O", "4c", 0, 0.9739, 0.25], ["O", "8f", 0, 0.3957, 0.5408]], "relaxed_in": "r²SCAN", "starting_structure": "a calculated one from the Alexandria database"}, "ground_state": {"method": "r²SCAN", "program": "dft", "energy_above_hull_meV_per_atom": 18, "magnetic_order": "none"}, "notes_on_the_results": {"notes": ["Every transition is moved up by 1.11 eV, which makes the least direct gap 6.06 eV, as in HSE06. The band gap in HSE06 is 5.75 eV, and without phonons nothing is absorbed between the two.", "The transition across r²SCAN's least direct gap, at a point near k = (0.44, 1, 0), is weak: its Kane energy 2|p|²/m is 0.95 eV, as a mean over polarisations (0.00 along a, 0.00 along b and 2.9 along c). The first transition at that point whose mean Kane energy is 1 eV or more lies 0.55 eV higher.", "Some polarisation reaches 1 per μm at 6.06 eV, and at 6.46 eV all of them do, a spread of 0.40 eV. By axis, it is first reached at 6.25 eV along a, 6.46 eV along b and 6.06 eV along c.", "Up to 13 eV, the mean ε₂, smoothed by 0.1 eV, has peaks of 5.0 at 8.0 eV, 3.9 at 10.0 eV and 4.0 at 12.7 eV.", "The onsets share the error of HSE06's gap. In our tests on crystals other than halides to which it gave 4 to 6 eV, HSE06 missed 14 measured band gaps by 0.4 eV on average, nearly always too narrow, and 28 edges of absorption by as much, either way."]}, "run_times": {"this_property": ["HSE06 single point with band energies (12 atoms, 48 k-points, bands at 3 k-points): 17 s on 16 vCPUs (Intel Xeon).", "r²SCAN single point with independent-particle optics (12 atoms, 120 k-points, 60-point k-mesh for the optics, 103 bands, k·p interpolation between the k-points): 71 s on 4 vCPUs (Intel Xeon).", "r²SCAN single point with independent-particle optics (12 atoms, 120 k-points, 1 k-point for the optics, 34 empty bands): 17 s on 4 vCPUs (Intel Xeon).", "Together these used 10 vCPU-minutes."]}}